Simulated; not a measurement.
{"formula": "Nb12ZnIn3", "space_group": "Pmmm", "property": "orbital make-up of the electronic states", "method": {"name": "r²SCAN, with Löwdin's projections of the states", "program": "our DFT code", "known_error": "In our tests on 61 crystals, our DFT code and VASP agreed within 0.05 eV on a centre and 1 point on a share nine times in ten, but another choice of orbitals often changes a share by 10 to 60% of itself, and typically moves a centre by 0.1 eV, or by 0.3 for an early metal's d and 0.7 for a metal's p."}, "notes": ["Our DFT code projects the states on free atoms' orbitals, made orthogonal by Löwdin's method, and our own script averages over energy, so counts and shares are approximate.", "A shell's centre is the mean energy of the middle 80% of its filled states, over all its element's atoms, and its marks are the means around their 10% and 90% points. Its count includes its share of the bonds, so a formally empty shell has one too.", "In our tests against measurement (in arXiv:1505.05245 and arXiv:2007.11150), r²SCAN put the d states of Zn and Cd 1.6 to 3.2 eV too high.", "Energies are from the Fermi level, and states are counted down to −17 eV. A shell may have gaps between its marks, so its centre is a mean and needn't be a level. Weight in a distant band can pull a mark far out, and the centre too.", "Densities of states are of both spins, and are converged to about 5%, except beside narrow peaks and in dips. Those at the Fermi level are averaged over about 0.1 eV, so beside a steep edge they take in its tail.", "The rest of the states lies in shells that aren't named, such as most elements' outer s, or in no orbital, as between the atoms. Most metals' empty p shells aren't projected on, so their neighbours' counts and shares take in part of that weight.", "These states are calculated without spin–orbit coupling, which would split In 5p."], "structure": {"cell": {"a": 5.267, "b": 5.269, "c": 10.546}, "sites": [["Nb", "2i", 0.2602, 0, 0], ["Nb", "2j", 0.2447, 0, 0.5], ["Nb", "2r", 0, 0.5, 0.1195], ["Nb", "2r", 0, 0.5, 0.3717], ["Nb", "4v", 0.5, 0.253, 0.2422], ["Zn", "1f", 0.5, 0.5, 0], ["In", "1h", 0.5, 0.5, 0.5], ["In", "2q", 0, 0, 0.2495]], "relaxed_in": "r²SCAN", "starting_structure": "a calculated one from the Alexandria database"}, "values": {"filled_shells": {"Nb 4d": {"electrons_per_atom": 4.3, "centre_eV": -1.79, "lower_mark_eV": -3.9, "upper_mark_eV": -0.3}, "Zn 3d": {"electrons_per_atom": 9.9, "centre_eV": -7.02, "lower_mark_eV": -7.1, "upper_mark_eV": -7.0}, "In 5s": {"electrons_per_atom": 1.0, "centre_eV": -6.55, "lower_mark_eV": -7.5, "upper_mark_eV": -3.5}, "In 5p": {"electrons_per_atom": 2.3, "centre_eV": -2.65, "lower_mark_eV": -4.2, "upper_mark_eV": -0.8}}, "states_at_the_fermi_level_per_eV_per_atom": 1.28, "mean_states_per_eV_per_atom_in_ranges_from_the_fermi_level": {"−1.5 to 0 eV": 0.97, "−0.3 to 0 eV": 1.17, "0 to 0.3 eV": 1.45, "0 to 1.5 eV": 0.64}, "shares_at_the_fermi_level_percent": {"Nb 4d": 85, "In 5p": 6, "In 5s": 1, "the rest": 9}, "states_at_the_fermi_level_per_eV_per_atom_of_its_element": {"Nb 4d": 1.45, "Zn 3d": 0.052, "In 5s": 0.037, "In 5p": 0.4}}, "ground_state": {"method": "r²SCAN", "program": "our DFT code", "energy_above_hull_meV_per_atom": 49, "magnetic_order": "none"}, "notes_on_the_results": {"notes": ["Within 1.5 eV of the Fermi level the density of states, per eV and atom and averaged over about 0.1 eV, is highest (1.57) at −0.35 eV. It stays above half of that from −0.58 to +0.38 eV. Within 1.5 eV of the Fermi level it is lowest (0.29) at −0.80 eV."]}, "run_times": {"this_property": ["Our DFT code, r²SCAN single point with density of states (16 atoms, 196 k-points, 1,183-point k-mesh for the density of states): 72 s on 16 vCPUs (Intel Xeon)."]}}